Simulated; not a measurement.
{"formula": "CaEuNCl", "space_group": "R3m", "property": "relaxed structure and formation energy", "method": {"name": "r²SCAN", "program": "dft", "known_error": "On compounds other than oxides and halides in our tests, it missed measured formation enthalpies by 0.06 eV per atom and volumes by 1.6% on average. Its competing phases and elements may have used any of our builds. Put on one zero, their energies agreed within 0.13 meV per atom in nine of ten, but about one magnetic run in fifty ended in another state."}, "notes": ["A learned potential took the relaxation's first steps, and DFT finished it. No distortion of lower symmetry was looked for, except any that an order of spins or orbitals brings, so the crystal may be unstable against one.", "The hull is built from a list of measured and predicted phases of these elements, in the same method. Most of those were relaxed by a learned potential and then loosely by DFT, which in a few left the potential's cell as it was.", "Our list of phases has no other structure of this formula, so none was compared.", "r²SCAN can make the volume of a compound of divalent Eu 5% too small.", "r²SCAN can choose the wrong magnetic order, or give one to a crystal that really has none."], "values": {"formation_energy_eV_per_atom": -1.796, "energy_above_hull_meV_per_atom": 10, "cohesive_energy_eV_per_atom": 4.38, "band_gap_eV": 0.11, "gap_is_direct": false, "least_direct_gap_eV": 0.14, "density_g_per_cm3": 5.01, "volume_Å3_per_atom": 20.03, "magnetic_order": "ferromagnetic", "kind_of_order_is_decided_in_this_method": true, "net_moment_μB_per_formula_unit": 7.0, "dimensions_of_bonding": 3, "is_polar": true, "nearest_neighbours_Å": {"Ca–N": 2.48, "Eu–N": 2.5, "Ca–Cl": 2.91}, "neighbours": {"Ca": "3 N at 2.48 Å and 3 Cl at 2.91 Å [CaN₃Cl₃ octahedron, angles 79 to 96°]", "Eu": "3 N at 2.50 Å, 3 Cl at 3.09 Å, 3 Ca at 3.34 Å and 6 Eu at 3.69 Å [EuN₃Cl₃ octahedron, angles 73 to 95°]", "N": "3 Ca at 2.48 Å and 3 Eu at 2.50 Å", "Cl": "3 Ca at 2.91 Å and 3 Eu at 3.09 Å"}, "shortest_distances_of_other_pairs_Å": {"Ca–Ca": 3.69}, "lowest_mixture_of_other_formulas": [{"formula": "Ca2NCl", "space_group": "R-3m", "share_of_atoms": 0.5, "formation_energy_eV_per_atom": -1.828, "structure_is_from": "the Materials Project"}, {"formula": "Eu2NCl", "space_group": "R-3m", "share_of_atoms": 0.5, "formation_energy_eV_per_atom": -1.784, "structure_is_by_analogy": true}], "energy_above_that_mixture_meV_per_atom": 10}, "structure": {"cell": {"a": 3.69, "c": 20.38}, "sites": [["Ca", "3a", 0, 0, 0], ["Eu", "3a", 0, 0, 0.4598], ["N", "3a", 0, 0, 0.7288], ["Cl", "3a", 0, 0, 0.2362]], "relaxed_in": "r²SCAN", "before_relaxation": {"source": "a calculated one from the Open Quantum Materials Database", "space_group": "R3m", "cell": {"a": 3.686, "c": 20.238}, "sites": [["Ca", "3a", 0, 0, 0], ["Eu", "3a", 0, 0, 0.4586], ["N", "3a", 0, 0, 0.7282], ["Cl", "3a", 0, 0, 0.2331]]}}, "notes_on_the_results": {"notes": ["Through its 3 N and 3 Cl, Ca shares edges with 6 Ca and 6 Eu, and corners with 6 Eu. Through its 3 N and 3 Cl, Eu shares edges with 6 Ca and 6 Eu, and corners with 6 Ca.", "The formation energy is relative to fcc Ca, distorted bcc Eu (antiferromagnetic in r²SCAN), N₂ molecules and Cl₂ molecules.", "The band gap is indirect, from a point near k = (0.22, 0, 0.61) to the zone-boundary point k = (0, 0.5, 1). Both edges of the gap belong to the majority spin. The least direct gap within one spin lies at the zone-boundary point k = (0, 0.5, 1). r²SCAN puts europium's filled 4f states too high, so the real gap may be much wider than r²SCAN's. Here k is in the reciprocal axes of the conventional cell."]}, "run_times": {"relaxation_and_ground_state": ["The learned potential PET-OMat, first guess at the structure, which DFT may not use (4 atoms): 11 s on 4 vCPUs (AMD EPYC).", "r²SCAN single point, 10 runs (spin-polarised): from 10 s (4 atoms, 196 k-points, light settings) to 26 s (8 atoms, 100 k-points, light settings) on 4 vCPUs (Intel Xeon), summing to 2.6 min.", "r²SCAN single point, 2 runs (16 atoms, 64 k-points, spin-polarised, light settings): 11 to 22 s each on 16 vCPUs (Intel Xeon).", "r²SCAN relaxation (4 atoms, 256 k-points, spin-polarised, 6 steps): 20 s on 4 vCPUs (Intel Xeon).", "r²SCAN single point with band energies, 2 runs (4 atoms, 512 k-points, spin-polarised): 37 s (bands at 30 k-points) and 44 s (bands at 180 k-points) on 4 vCPUs (Intel Xeon).", "Together these used 27 vCPU-minutes."]}}